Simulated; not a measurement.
{"material": "amorphous Ti₆₁Ge₂₂Nb₁₇ oxide", "nominal_atomic_percent": {"Ge": 7.13, "Nb": 5.51, "O": 67.59, "Ti": 19.77}, "how_its_cells_were_made": "The learned potential PET-MAD-S 1.6 cooled 6 melts of about 101 atoms (starting temperature 2900 to 3400 K) at 65 to 74 K/ps, with its pressure corrected to DFT's, to 45% of their starting temperature, and then to 300 K in a few ps. VASP, in r²SCAN+rVV10 without spin, then relaxed each glass's atoms and volume at 0 K. Springs kept the hot anions from pairing. So fast a quench leaves more disorder than a real glass has, and the composition may really crystallise or unmix.", "cell": "Number 3 of 6. One cell's values scatter about the glass's.", "atoms_in_the_cell": {"Ge": 8, "Nb": 4, "O": 66, "Ti": 20}, "structure": {"method": "A learned potential's quench, last relaxed in r²SCAN+rVV10 by our DFT code.", "cubic_cell_side_angstrom": 10.541, "positions_angstrom": {"Ge": [[5.89, 7.76, 5.28], [8.6, 9.09, 4.45], [6.26, 5.31, 3.26], [9.41, 6.6, 2.82], [3.58, 3.92, 8.64], [5.68, 4.95, 0.24], [2.07, 5.93, 4.15], [10.21, 0.73, 2.9]], "Nb": [[2.14, 0.73, 8.5], [0.62, 8.92, 0.42], [0.17, 3.15, 9.68], [10.06, 5.35, 6.75]], "O": [[5.94, 6.96, 3.73], [8.96, 0.22, 4.01], [6.86, 1.34, 9.07], [5.65, 9.16, 0.57], [5.17, 6.6, 0.83], [0.64, 6.99, 7.06], [0.81, 1.64, 3.91], [3.39, 6.26, 3.0], [7.26, 8.82, 5.51], [7.3, 0.26, 0.65], [10.03, 4.81, 0.47], [3.08, 0.35, 3.07], [0.71, 7.6, 9.65], [8.4, 5.84, 6.13], [1.67, 10.2, 10.15], [9.56, 1.56, 1.51], [8.72, 5.96, 8.53], [8.86, 2.75, 10.14], [10.02, 3.65, 2.93], [4.23, 2.13, 4.5], [2.7, 8.43, 7.35], [4.6, 3.76, 10.04], [0.22, 4.41, 8.33], [0.52, 6.06, 2.7], [4.7, 1.01, 0.72], [7.04, 3.81, 7.52], [5.7, 4.19, 4.51], [8.65, 9.98, 8.74], [5.72, 0.64, 6.84], [5.88, 5.93, 9.08], [3.9, 0.25, 8.94], [9.58, 7.65, 4.17], [1.29, 3.02, 0.61], [5.85, 6.54, 6.52], [3.04, 0.7, 6.71], [2.28, 2.66, 8.77], [3.24, 5.42, 5.43], [9.44, 9.75, 0.46], [1.79, 8.04, 1.63], [4.6, 8.89, 5.56], [1.77, 10.0, 4.94], [1.99, 4.19, 3.33], [7.72, 8.79, 2.77], [8.74, 1.48, 7.05], [2.8, 5.43, 8.35], [1.84, 7.7, 4.55], [2.12, 2.9, 5.56], [7.07, 2.1, 5.27], [2.37, 5.54, 0.7], [3.91, 8.69, 2.48], [3.53, 7.68, 9.81], [0.63, 5.34, 5.11], [0.93, 10.12, 7.51], [5.58, 9.08, 8.49], [9.79, 9.26, 6.01], [9.35, 7.37, 1.2], [0.08, 1.35, 8.98], [5.87, 0.45, 3.27], [8.06, 5.41, 2.85], [9.9, 3.56, 5.96], [0.61, 9.88, 2.4], [5.46, 4.43, 1.96], [7.41, 7.56, 10.3], [4.42, 3.44, 7.18], [7.36, 2.77, 2.53], [7.48, 4.78, 0.32]], "Ti": [[3.95, 3.81, 5.46], [7.76, 8.93, 1.04], [1.17, 8.59, 6.17], [8.59, 0.84, 10.07], [3.4, 6.94, 1.39], [7.02, 1.99, 7.15], [6.12, 2.21, 3.86], [5.47, 7.72, 9.72], [7.05, 5.58, 7.51], [2.25, 9.16, 3.25], [4.53, 9.96, 7.07], [2.57, 1.22, 4.82], [9.62, 10.51, 7.39], [8.68, 6.09, 10.32], [8.72, 3.38, 1.64], [0.47, 3.45, 4.55], [1.2, 4.57, 1.66], [5.62, 0.22, 9.95], [2.23, 7.14, 8.59], [4.67, 10.38, 2.14]]}}, "density": {"method": "The volume that VASP's r²SCAN+rVV10 gave after the learned potential's quench.", "known_error": "It was 4% from the measured density (root mean square) in 45 oxide glasses and dense films.", "g_per_cm3": 4.2}, "thermal_conductivity": {"method": "Calculated by the harmonic theory of Allen and Feldman, in r²SCAN+rVV10 without spin, by our plane-wave PAW DFT code. That relaxed the cell's atoms again at its volume, to 0.003 eV/Å, and found its force constants by perturbation theory, at 500 eV and Γ. They were interpolated to 4×4×4 wavevectors, with the long-ranged forces of the Born charges. A mode's diffusivity sums its couplings to the others by the heat flux, and we gave that sum's delta function a Gaussian's standard deviation of 1.2 meV, which is four spacings of the lower half of the modes. The modes have Bose–Einstein statistics, and the structure is frozen at every temperature. Anharmonicity, the long free paths of sound waves, any electrons' heat and a film's interfaces are left out.", "known_error": "It usually reads low, and it failed its check on films. For about 55 bulk oxide glasses at room temperature, it gave a median 0.8 of the measured value, and 0.65 to 1.1 for eight in ten. About a quarter of those were measured as diffusivities, which we multiplied by our own heat capacities. For 19 oxide and nitride films the median was 0.8 too, but that range was 0.5 to 1.6, and it predicted the changes between one laboratory's films no better than assuming none. In–Zn and In–Ga–Zn oxides read 0.45 to 0.75, and no oxide of Hf or Zr could be checked. Other temperatures are nearly unchecked, and the cold values can be much lower still, as Si₃N₄'s was at 100 K.", "at_300_k_w_per_m_k": 1.0, "along_x_y_and_z_at_300_k_w_per_m_k": [0.992, 1.02, 0.997], "by_temperature_w_per_m_k": {"100 K": 0.474, "150 K": 0.678, "200 K": 0.823, "250 K": 0.927, "300 K": 1.0, "400 K": 1.1, "500 K": 1.16, "600 K": 1.19}}, "dielectric_response": {"method": "Perturbation theory in r²SCAN+rVV10 by our DFT code, on a shifted 2×2×2 mesh, with the ions' part from the harmonic modes at Γ. One soft mode can dominate that part in a cell.", "known_error": "These weren't themselves checked against measurements. In 356 oxide cells both constants were a median 2% above those of a method in VASP, whose static constant erred by about 25% against measured oxides. That one was 1.6 to 1.8 times too high for five of nine films with much La or Zr, and only 0.4 to 0.6 of the four highest measured constants, those of Nb₂O₅, SrTa₂O₆, LaLuO₃ and a bismuth borate.", "electronic_dielectric_constant": 4.76, "static_dielectric_constant": 19.0, "mean_born_charges_e": {"Ge": 4.01, "Nb": 6.13, "O": -2.37, "Ti": 4.97}}, "run_times": ["r²SCAN+rVV10 relaxation, perturbation theory with a field and Allen–Feldman sums in our DFT code (98 atoms): 536 s on 16 vCPUs (AMD EPYC)."]}